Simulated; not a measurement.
{"formula": "BaCa2Zn", "space_group": "Immm", "property": "relaxed structure and formation energy", "method": {"name": "r²SCAN", "program": "dft", "known_error": "On alloys and other crystals with few anions or none in our tests, it missed measured formation enthalpies by 0.05 eV per atom and volumes by 1.5% on average. Its competing phases and elements may have used any of our builds. Put on one zero, their energies agreed within 0.13 meV per atom in nine of ten, but about one magnetic run in fifty ended in another state."}, "notes": ["A learned potential took the relaxation's first steps, and DFT finished it. No distortion of lower symmetry was looked for, except any that an order of spins or orbitals brings, so the crystal may be unstable against one.", "The states at the Fermi level are averaged over about 0.1 eV."], "values": {"formation_energy_eV_per_atom": null, "cohesive_energy_eV_per_atom": 2.01, "band_gap_eV": 0.0, "states_at_fermi_level_per_eV_per_atom": 0.81, "unenhanced_sommerfeld_coefficient_mJ_per_K2_per_mol_of_atoms": 1.92, "density_g_per_cm3": 3.07, "volume_Å3_per_atom": 38.24, "magnetic_order": "antiferromagnetic", "kind_of_order_is_decided_in_this_method": true, "net_moment_μB_per_formula_unit": 0.0, "dimensions_of_bonding": 3, "is_polar": false, "nearest_neighbours_Å": {"Ca–Zn": 3.12, "Ba–Zn": 3.64}, "neighbours": {"Ba": "4 Zn at 3.64 Å, 8 Ca (4 at 3.91 and 4 at 4.39 Å) and 2 Ba at 3.92 Å", "Ca": "2 Zn at 3.12 Å (78° apart), 4 Ba (2 at 3.91 and 2 at 4.39 Å) and 6 Ca (2 at 3.92 and 4 at 3.94 Å)", "Zn": "4 Ca at 3.12 Å and 4 Ba at 3.64 Å"}, "shortest_distances_of_other_pairs_Å": {"Zn–Zn": 3.92}, "energy_above_hull_meV_per_atom": null}, "structure": {"cell": {"a": 3.917, "b": 6.142, "c": 12.717}, "sites": [["Ba", "2a", 0, 0, 0], ["Ca", "4j", 0.5, 0, 0.3092], ["Zn", "2c", 0.5, 0.5, 0]], "relaxed_in": "r²SCAN", "before_relaxation": {"source": "a calculated one from the Alexandria database", "space_group": "Immm", "cell": {"a": 3.938, "b": 6.151, "c": 12.593}, "sites": [["Ba", "2a", 0, 0, 0], ["Ca", "4j", 0.5, 0, 0.3045], ["Zn", "2c", 0.5, 0.5, 0]]}}, "notes_on_the_results": {"notes": ["The energy above the hull has no value, since the competing phases weren't searched for spins that no one atom holds, which could lower them too. Nor were the elements, so the formation energy, which such spins could change by much of its size, has no value either.", "The spin density's absolute value adds up to 0.71 μB per formula unit, and the moments within atomic spheres, without their signs, to 0.05. Before it's relaxed, this state lies 3.1 meV per atom below the one without spin, and 3.0 on a finer k-mesh. Another pattern of the spins is too close in energy to rank, so the pattern is in doubt, and with it the bands near the Fermi level. DFT often gives a metal weak moments that the real one lacks, so this one's may not be real."]}, "run_times": {"relaxation_and_ground_state": ["The learned potential PET-MAD, first guess at the structure, which DFT may not use (4 atoms): 8 s on 4 vCPUs (AMD EPYC).", "r²SCAN single point, 3 runs (4 atoms): from 11 s (192 k-points, light settings) to 21 s (192 k-points, spin-polarised, light settings) on 4 vCPUs (Intel Xeon), summing to 52 s.", "r²SCAN relaxation (4 atoms, 240 k-points, 6 steps): 38 s on 4 vCPUs (Intel Xeon).", "r²SCAN relaxation (4 atoms, 1,536 k-points, 4 steps): 17 s on 16 vCPUs (Intel Xeon).", "r²SCAN single point, 21 runs: from 9 s (4 atoms, 128 k-points, spin-polarised, light settings) to 8.0 min (8 atoms, 960 k-points, spin-polarised) on 4 vCPUs (Intel Xeon), summing to 22 min.", "r²SCAN single point (8 atoms, 1,728 k-points, spin-polarised): 1.9 min on 16 vCPUs (Intel Xeon).", "r²SCAN relaxation (8 atoms, 960 k-points, spin-polarised, 5 steps): 3.2 min on 16 vCPUs (Intel Xeon).", "r²SCAN single point with band energies (8 atoms, 960 k-points, bands at 232 k-points, spin-polarised): 1.9 min on 16 vCPUs (Intel Xeon).", "Together these used 3.5 vCPU-hours."]}}